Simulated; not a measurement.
{"title": "A matched pair for the selective deposition of Mo: Mo(PhEt)₂, with no inhibitor, on Mo(110) and on hydroxylated cristobalite", "precursor": "Mo(PhEt)₂ [bis(ethylbenzene)molybdenum]", "co-reactant": "H₂ [hydrogen]", "series": ["Selective deposition: each precursor, with no inhibitor, on two surfaces. The first is bare Mo(110), and the second is α-cristobalite SiO₂(101) with 4.9 single silanols per nm²", "Selective deposition: Mo(PhEt)₂ [bis(ethylbenzene)molybdenum], with no inhibitor, on two surfaces. The first is bare Mo(110), and the second is each member in turn"], "method": "Plane-wave PAW DFT, on periodic slabs. Learned potentials quenched any glass and proposed the poses and paths, and r²SCAN+rVV10 refined the lowest, so it gives the structures, bond lengths and charges. The other functionals' energies are single points on those structures, with hybrids only where the slab has a gap. A lower pose or path may exist, and only a few sorts of first reaction were searched.", "known_errors": "Such calculations failed our test of whether they predict a measured selectivity. A kinetic rule, which we fixed beforehand, turned their energies into a call of growth on one surface, on the other, or with no selectivity. It was right for 22 of 50 published cases (44%), where always saying “no selectivity” is right for 25. Of the 25 selective cases it got 6 and had 3 backwards, and it called 9 of the other 25 selective. Where all the functionals agreed it was right for 19 of 38. On 24 further cases it got 11, as does that same guess. This tests the slabs, the energies and that rule together, and says nothing of any one energy's accuracy. The simpler comparisons of rates that are given here weren't tested themselves, and neither they nor the methods' agreement should be read as a forecast of whether or where a film grows. Each surface is one small, ideal patch, which is taken to stay as it is. A rate is that of the most reactive site that was found, however scarce, so a face with few such sites can seem as reactive as one with many. Steps, grain boundaries, dirt, later reactions, the precursor's decomposition in the gas and the growth of nuclei are left out, so a ratio of first steps' rates isn't a film's selectivity. This method's transition states missed our check against measurements: r²SCAN+rVV10 put 18 of 19, mostly of small molecules on silicon and metals, lower against the gas than experiments do, and was off by 0.38 eV on average (76% of their mean size, or 3.7 decades in a rate at 250 °C), and rev-vdW-DF2 by 0.30 eV (59%). A second check judged r²SCAN+rVV10's mean errors by pass marks that we fixed beforehand. Its measurements are mostly of small molecules, and its desorptions mostly of weakly bound ones, near 200 K. The 55 free-energy barriers to desorption from metals were 22% off, mostly too high, which passes, but is no better than guessing one value for all (rev-vdW-DF2 was 30% off, mostly too low, and misses). Without Au and Ag r²SCAN+rVV10's error is 32%, which would miss. The 31 on bare oxides and graphite were 18% off, which passes (rev-vdW-DF2 was 29% off, and misses). The 20 prefactors of desorption were 1.5 decades off, mostly too high, which only just passes, but is no better than guessing one value for all. The 16 free-energy barriers to a first reaction on metals were 26% off, mostly too low, which misses (rev-vdW-DF2 was 26% off, mostly too low, and misses). The 14 free-energy barriers to a layer's decomposition on metals were 51% off, mostly too high, which misses, and is no better than guessing one value for all (rev-vdW-DF2 was 50% off, and misses). The worst was four times too high, in a perfect layer that left its fragments no free site, and 3 more layers gave no value. The 10 chances that a precursor reacts at a collision were 4.2 decades off, too high in 8, which misses, and is no better than guessing one value for all (rev-vdW-DF2 was 4.0 decades off, too high in 8, and misses). About half of those references are our estimates from the dose that saturates a face, whereas the calculation is for its best site. The 12 chances that H₂ or CH₄ reacts at a collision with a metal were 1.6 decades off, too high in 12, which passes (rev-vdW-DF2 was 1.0 decades off, too high in 10, and passes). The 43 full layers' densities were 27% off, which misses. On metals the outcome was right for 42 of 43 molecules that react on heating, and 18 of 27 that leave whole, which misses. Another 5 of its slowest cases hadn't ended. No rate was checked for a precursor of Mo, Ru or Hf, on a native oxide, or for any precursor on a layer.", "definitions": "Energies are electronic ones, in eV, with no zero-point term. A binding energy, a top and a reaction energy count from the surface and the molecule apart, and are negative where they lie lower. A reaction's top is its highest saddle, or what stands in for one, and its products may lie higher still. Its barrier is that top above the whole molecule's bound state, as it's given. No barrier was searched between that state and the gas or a path's start, so the desorption barrier is taken as the binding's size. A reaction's values are those of the site where its path was followed, and its product may lie lower at another. A table of the fastest reaction's rates takes each method's own fastest at each temperature. A star marks what is bound to the surface, and ·H a molecule or ligand that has taken up a hydrogen.", "rates": {"about": "Rates are by transition-state theory, from each named method's energies on r²SCAN+rVV10's structures, with a value for each temperature. The spread is the range of the methods' logarithms. rev-vdW-DF2 and optB88-vdW are close kin, so their agreement shows little. Gases are ideal, with their translation, rigid rotation, symmetry number and spin. Calculated vibrations are r²SCAN+rVV10's harmonic ones, of the whole molecule and of the surface's light atoms that it engages. A small imaginary one counts as real, and any under 50 cm⁻¹ is raised to that. Estimated vibrations come from a rule of ours, which turns a gas's rigid motions into soft vibrations and is fitted to calculated ones, so their prefactors are only typical ones. On 919 calculated states, most of them outside that fit, it misses the free energy's thermal part by 12% on average (about 13-fold in a rate at 280 °C), and by far more with bulky ligands, so it's shifted to match a like calculated state where there is one. Every site is taken to cover 0.2 nm², to match the calculated one, to ignore its neighbours and to trap each molecule that strikes it while it's empty. Desorption follows from that by detailed balance. “At once” marks a constant over kT/h, about 10¹³ s⁻¹, where this theory fails and no spread is given. A reaction's rate is how fast an unreacted site is converted for good, if that were its only reaction. A product can fall back until its by-product leaves, or until a further step uses it up, which is assumed to take a second. Only the time that a site spends unreacted is counted, so a rate can exceed that step's. An H atom that splits off an arriving molecule on a metal is assumed not to return. The rate includes the wait for a molecule, so it can't exceed the collisions, and methods that all reach that limit may still differ on the barrier. Tunnelling, other conformers and a weakly bound molecule's free gliding are left out, so the spread isn't the whole error. These are single steps on an ideal face, and not rates of growth.", "celsius": [150, 250, 350], "pressures_Pa": {"precursor": 10, "co-reactant": 100}}, "surfaces": {"Mo(110)": {"is": "bare Mo(110)", "work_function_eV": {"r²SCAN+rVV10": 4.74}}, "hydroxylated cristobalite": {"is": "α-cristobalite SiO₂(101) with 4.9 single silanols per nm²", "slab's_band_edges_from_the_vacuum_eV": {"r²SCAN+rVV10": {"highest_filled": -8.31, "lowest_empty": -1.59}, "HSE06-D3(BJ)": {"highest_filled": -9.17, "lowest_empty": -1.4}}}}, "precursor_on_the_clean_surfaces": {"hydroxylated cristobalite": {"cell": "1.63 nm², 112 atoms before the gas, 1×1 k-points and 540 eV", "whole_molecule": {"held_by": "no bond or hydrogen bond, going by distances", "shortest_distances_Å": {"its Mo to the face's H": 2.8}, "bader_charge_of_the_bound_molecule_e": 0.08, "binding_energy_eV": {"r²SCAN+rVV10": -1.02, "rev-vdW-DF2": -0.87, "optB88-vdW": -1.21, "HSE06-D3(BJ)": -1.12, "ωB97M-V": -1.11, "spread": "0.34 eV (33%)"}, "vibrations": "calculated", "desorption": {"log10_prefactor_per_second_at_250_C": 17.9, "log10_rate_constant_per_second": {"r²SCAN+rVV10": [7.4, 9.5, 10.8], "rev-vdW-DF2": [9.1, 10.8, 12.0], "optB88-vdW": [5.1, 7.6, 9.2], "HSE06-D3(BJ)": [6.2, 8.4, 9.9], "ωB97M-V": [6.3, 8.5, 10.0], "spread": [4.0, 3.2, 2.8]}}}, "fastest_reaction_by_r²SCAN+rVV10_at_250_C": {"equation": "O–H* + Mo(PhEt)₂ → O–Mo(PhEt)(PhEt·H)*", "doubts": ["Some of these results are doubtful; see the notes after them."], "sort": "addition of the face's O–H to its PhEt ligand and its Mo", "lengths_at_its_top_Å": {"O–H, parting": 1.15, "H–C, forming": 1.5, "Mo–O, forming": 2.23}, "bader_charge_of_the_gas's_atoms_at_its_end_e": 0.75, "reaction_energy_eV": {"r²SCAN+rVV10": -0.7, "rev-vdW-DF2": -0.52, "optB88-vdW": -0.97, "HSE06-D3(BJ)": -0.53, "ωB97M-V": -0.63, "spread": "0.45 eV (64%)"}, "vibrations": "calculated", "log10_prefactor_per_second_at_250_C": 11.8, "notes_on_the_results": {"doubts": ["By r²SCAN+rVV10 at 250 °C its product mostly falls back, so its rate rests on the assumed further step, and would be higher if that is quicker."]}}, "other_reactions": [{"equation": "Mo(PhEt)₂ → Mo(PhEt)* + PhEt", "doubts": ["Some of these results are doubtful; see the notes after them."], "r²SCAN+rVV10": {"reaction_energy_with_the_by_product_in_the_gas_eV": 2.36, "the_same_with_the_product_settled_to_a_lower_form_which_the_rates_do_not_use_eV": 1.79}, "notes_on_the_results": {"doubts": ["Its rate has the by-product leave before the product takes its settled form. If the two go together, the reaction may last more readily than its rate says, by up to 2.3 decades in r²SCAN+rVV10 at 250 °C."]}}]}}, "co_reactant_on_the_clean_surface": {"Mo(110)": {"cell": "1.12 nm², 64 atoms before the gas, 3×3 k-points and 510 eV", "whole_molecule": {"held_by": "2 bonds between its H and the face's Mo", "shortest_distances_Å": {"its H to the face's Mo": 1.88}, "its_most_stretched_bond": "H–H, by 17%", "bader_charge_of_the_bound_molecule_e": -0.17, "binding_energy_eV": {"r²SCAN+rVV10": -0.5, "rev-vdW-DF2": -0.4, "optB88-vdW": -0.35, "spread": "0.15 eV (30%)"}, "vibrations": "calculated", "desorption": {"log10_prefactor_per_second_at_250_C": 14.5, "log10_rate_constant_per_second": {"r²SCAN+rVV10": [9.2, 10.2, 10.9], "rev-vdW-DF2": [10.3, 11.1, 11.7], "optB88-vdW": [10.9, 11.6, 12.1], "spread": [1.7, 1.4, 1.2]}}}, "fastest_reaction_by_r²SCAN+rVV10_at_250_C": {"equation": "H₂ → H* + H*", "sort": "scission of its H–H bond", "lengths_at_its_top_Å": {"H–H, parting": 1.06}, "bader_charge_of_the_gas's_atoms_at_its_end_e": -0.98, "barrier_eV": {"r²SCAN+rVV10": 0.05, "rev-vdW-DF2": 0.07, "optB88-vdW": 0.08, "spread": "0.03 eV"}, "top_eV": {"r²SCAN+rVV10": -0.45, "rev-vdW-DF2": -0.34, "optB88-vdW": -0.27, "spread": "0.18 eV (40%)"}, "reaction_energy_eV": {"r²SCAN+rVV10": -1.62, "rev-vdW-DF2": -1.41, "optB88-vdW": -1.33, "spread": "0.29 eV (18%)"}, "vibrations": "calculated"}, "log10_rate_of_the_fastest_reaction_per_site_per_second": {"r²SCAN+rVV10": [6.3, 6.2, 6.2], "rev-vdW-DF2": [6.3, 6.2, 6.1], "optB88-vdW": [6.2, 6.2, 6.1], "spread": [0.1, 0.0, 0.1]}}}, "comparison": {"about": "These are calculated steps on ideal slabs, and no forecast of whether or where a film grows, even where the methods agree. A rule that we built on such steps called 22 of 50 published cases of selective deposition rightly (44%), where always saying “no selectivity” gets 25. What follows comes from the same states as the rates above. The precursor's uptake is how often an empty site gains it for at least a second. Where the bound molecule stays that long, every collision is assumed to count, less any that a calculated saddle before that state turns back. Otherwise it's the collisions times the chance of its likeliest reaction that leaves its central atom there. It has a range where a product can fall back or carry that atom off, or where the whole molecule, if it ignored its neighbours, would fill most sites but leaves within a second, as the further step that uses that state up takes a second or no time. Where r²SCAN+rVV10 has a by-product leave within that second, its calculated exit is the further step, and gives no range.", "log10_of_the_precursor's_uptake_on_Mo(110)_over_that_on_hydroxylated cristobalite": {"r²SCAN+rVV10": ["10.8 to 13.0", "9.9 to 14.2", "9.3 to 15.1"], "rev-vdW-DF2": ["12.7 to 15.1", "11.4 to 15.9", "10.6 to 16.5"], "optB88-vdW": ["8.0 to 9.7", "7.6 to 11.6", "7.4 to 12.9"], "spread": [5.4, 4.3, 3.6]}, "at_250_C": "By r²SCAN+rVV10, on Mo(110) the precursor binds by 4.0 eV and stays, and is assumed to be taken up at every collision, which is an upper limit, as any barrier on its way in is left out. On Mo(110) its bound state already has a bond far longer than in the gas, and so is partly reacted. On hydroxylated cristobalite the precursor is taken up by reacting (O–H* + Mo(PhEt)₂ → O–Mo(PhEt)(PhEt·H)*), at under 10^-10 s⁻¹, or at about 10^-6 s⁻¹ if that product, which can fall back, is used up at once. On hydroxylated cristobalite that reaction may have an easier way than the one that is given, so the rate may be too low. Its calculated uptake is at least tenfold faster on Mo(110) by all 3 methods."}, "run_times": {"about": "Measured hours of all the calculations that this pair draws on, most of which other records share. A card is a GPU.", "programs": ["dft", "dft", "PET-MAD-S 1.6.0", "dft-python", "simple-dftd3 1.7"], "r²SCAN+rVV10": {"core_hours": 907.86}, "rev-vdW-DF2": {"core_hours": 46.84}, "optB88-vdW": {"core_hours": 45.9}, "HSE06-D3(BJ)": {"core_hours": 47.03}, "ωB97M-V": {"core_hours": 245.6, "card_hours": 0.01}, "searches, and other runs": {"core_hours": 253.57, "card_hours": 0.12}}}